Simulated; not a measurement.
{"formula": "Cs3HgMn2Cl9", "space_group": "R-3m", "property": "relaxed structure and formation energy", "method": {"name": "r²SCAN+U+rVV10 (U = 1.7 eV on Mn)", "program": "dft", "known_error": "On oxides and halides with a U in our tests, it missed measured formation enthalpies by 0.03 eV per atom and volumes by 2% on average. Its competing phases and elements may have used any of our builds. Put on one zero, their energies agreed within 0.13 meV per atom in nine of ten, but about one magnetic run in fifty ended in another state."}, "notes": ["A learned potential took the relaxation's first steps, and DFT finished it. No distortion of lower symmetry was looked for, except any that an order of spins or orbitals brings, so the crystal may be unstable against one.", "The values with spin–orbit coupling rest on a further run, with no atom moved and the spins started along c. All the others leave it out.", "The hull is built from a list of measured and predicted phases of these elements, in the same method. Most of those were relaxed by a learned potential and then loosely by DFT, which in a few left the potential's cell as it was.", "The energies of the metals with a U, and of O₂, F₂ and Cl₂, each have a shift that is fitted to measured formation enthalpies.", "A label such as Cs1 counts that element's sites, in the structure's order.", "The formation energy is relative to bcc Cs, solid Hg, Mn's fitted energy and Cl₂'s fitted energy.", "Our list of phases has no other structure of this formula, so none was compared.", "In our tests on five chlorides and bromides, the gap in r²SCAN with a U was up to 1.5 eV too narrow.", "r²SCAN+U+rVV10 can choose the wrong magnetic order, or give one to a crystal that really has none."], "values": {"formation_energy_eV_per_atom": -1.791, "energy_above_hull_meV_per_atom": 9, "band_gap_eV": 2.95, "gap_is_direct": true, "least_direct_gap_eV": 2.95, "density_g_per_cm3": 4.05, "volume_Å3_per_atom": 28.12, "magnetic_order": "antiferromagnetic", "kind_of_order_is_decided_in_this_method": true, "net_moment_μB_per_formula_unit": 0.0, "formation_energy_with_spin_orbit_eV_per_atom": -1.788, "band_gap_with_spin_orbit_eV": 2.93, "dimensions_of_bonding": 3, "is_polar": false, "nearest_neighbours_Å": {"Mn–Cl": 2.52, "Hg–Cl": 2.66, "Cs–Cl": 3.63}, "neighbours": {"Cs1": "12 Cl at 3.63 Å [CsCl₁₂ cuboctahedron]", "Cs2": "12 Cl (6 at 3.63, 3 at 3.76 and 3 at 3.83 Å) [CsCl₁₂ anticuboctahedron]", "Hg": "6 Cl at 2.66 Å [HgCl₆ octahedron, angles 84 to 96°]", "Mn": "6 Cl (3 at 2.52 and 3 at 2.57 Å) [MnCl₆ octahedron]", "Cl1": "2 Mn at 2.52 Å (180° apart) and 4 Cs (2 at 3.63 and 2 at 3.76 Å)", "Cl2": "1 Mn at 2.57 Å, 1 Hg at 2.66 Å (Mn–Cl–Hg 76°) and 4 Cs (3 at 3.63 and 1 at 3.83 Å)"}, "shortest_distances_of_other_pairs_Å": {"Hg–Mn": 3.23}, "lowest_mixture_of_other_formulas": [{"formula": "CsMnCl3", "space_group": "R-3m", "share_of_atoms": 0.667, "formation_energy_eV_per_atom": -1.982, "structure_is_from": "the Materials Project"}, {"formula": "CsHgCl3", "space_group": "P3_2", "share_of_atoms": 0.333, "formation_energy_eV_per_atom": -1.435, "structure_is_from": "the Materials Project"}], "energy_above_that_mixture_meV_per_atom": 9}, "structure": {"cell": {"a": 7.252, "c": 27.785}, "sites": [["Cs", "3a", 0, 0, 0], ["Cs", "6c", 0, 0, 0.2207], ["Hg", "3b", 0, 0, 0.5], ["Mn", "6c", 0, 0, 0.3839], ["Cl", "9e", 0.5, 0, 0], ["Cl", "18h", 0.164, 0.836, 0.5606]], "relaxed_in": "r²SCAN+U+rVV10 (U = 1.7 eV on Mn)", "before_relaxation": {"source": "a calculated one, made by putting other elements into a structure from the Materials Project or the Crystallography Open Database and relaxing it with the learned potential PET-OMat", "space_group": "R-3m", "cell": {"a": 7.438, "c": 28.421}, "sites": [["Cs", "3a", 0, 0, 0], ["Cs", "6c", 0, 0, 0.2238], ["Hg", "3b", 0, 0, 0.5], ["Mn", "6c", 0, 0, 0.3832], ["Cl", "9e", 0.5, 0, 0], ["Cl", "18h", 0.1588, 0.8412, 0.562]]}}, "notes_on_the_results": {"notes": ["Through its 6 Cl, Hg shares faces with 2 Mn. Through its 6 Cl, Mn shares a face with 1 Hg, and corners with 3 Mn (Mn–Cl–Mn 180°). That count leaves out Cs.", "Occupations of the d shells' natural orbitals, out of 1 for each spin, with U = 1.7 eV on Mn: Mn, majority 1.00 × 3, 0.99 × 2 and minority 0.10 × 2, 0.03 × 3.", "The band gap is direct, at Γ."]}, "run_times": {"relaxation_and_ground_state": ["r²SCAN+U+rVV10 single point, 5 runs (15 atoms, spin-polarised): from 16 s (25 k-points) to 39 s (36 k-points, light settings) on 4 vCPUs (Intel Xeon), summing to 2.1 min.", "r²SCAN+U+rVV10 single point, 8 runs (spin-polarised): from 10 s (30 atoms, 16 k-points, light settings) to 21 s (15 atoms, 108 k-points) on 16 vCPUs (Intel Xeon), summing to 2.2 min.", "r²SCAN+U+rVV10 relaxation (15 atoms, 25 k-points, spin-polarised, 6 steps): 12 s on 16 vCPUs (Intel Xeon).", "r²SCAN+U+rVV10 single point with band energies, 3 runs (15 atoms, spin-polarised): from 13 s (16 k-points, bands at 9 k-points) to 43 s (108 k-points, bands at 39 k-points) on 16 vCPUs (Intel Xeon), summing to 75 s.", "r²SCAN+U+rVV10+SOC single point with band energies (15 atoms, 16 k-points, bands at 9 k-points): 9 s on 16 vCPUs (AMD EPYC).", "Together these used 69 vCPU-minutes."]}}